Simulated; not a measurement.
{"formula": "Na6MgS4", "space_group": "P6_3mc", "property": "point defect", "of": {"defect": "P on S's site", "site": ["S", "2b", "1/3", "2/3", 0.0632]}, "method": {"name": "HSE06 supercell at one k-point, with the atoms held where r²SCAN left them after a search in PBEsol, and corrected for its size", "program": "VASP 6.6.1, with our DFT code for the band gap and the permittivities, and pydefect 0.10.1 for the correction"}, "notes": ["The remaining notes are on the crystal's structure and ground state.", "The gap in r²SCAN is typically 20 to 30% too narrow, by our tests."], "caution": "Some of these results are doubtful; see the notes after them.", "structure": {"cell": {"a": 9.001, "c": 6.933}, "sites": [["Na", "6c", 0.146, 0.854, 0], ["Na", "6c", 0.467, 0.533, 0.3301], ["Mg", "2b", "1/3", "2/3", 0.713], ["S", "2b", "1/3", "2/3", 0.0632], ["S", "6c", 0.1856, 0.8144, 0.6041]], "relaxed_in": "r²SCAN", "starting_structure": "a guess, made by putting other elements into another crystal's structure, and relaxing or resizing it with learned potentials"}, "values": {"host_band_gap_eV": 3.56, "stable_charges": [3, 1, 0, -1], "further_charges_may_be_stable": true, "transition_levels": [{"charges": "+3/+1", "above_valence_band_eV": 0.78, "below_conduction_band_eV": 2.78}, {"charges": "+1/0", "above_valence_band_eV": 1.14, "below_conduction_band_eV": 2.42}, {"charges": "0/-1", "above_valence_band_eV": 1.85, "below_conduction_band_eV": 1.71}]}, "ground_state": {"method": "r²SCAN", "program": "our DFT code", "energy_above_hull_meV_per_atom": 0, "magnetic_order": "none"}, "notes_on_the_results": {"notes": ["Charges from +3 to −1 were calculated, in a supercell of 66 atoms whose images lie 11.4 Å apart. There, at one mean-value k-point, away from Γ, VASP relaxed 25 defect structures with PBEsol, and then, with r²SCAN, the best at each charge that the defect held. A relaxation stops, often at its first step in the second functional, once it is predicted to gain under 4 meV more in the first or 8 meV in the second, and that gain is counted. One that runs out of steps may have up to 50 meV left. The size correction (after Kumagai and Oba) uses a static permittivity of 7.9. Of two sites it is on the one that is lowest at a charge of −1, by 0.04 eV in PBEsol. Its other charges were started only there, and on another site its levels may differ.", "VASP then ran HSE06 on five of the defect's structures and on the perfect cell, with the atoms held. Those are the states that were stable in r²SCAN or might become so, and the hybrid hasn't tested any other charge. The valence-band top is the perfect cell's highest level, moved by r²SCAN's step from its k-point to the true top, and the gap of 3.6 eV is HSE06's by our DFT code.", "As the Fermi level rises through the gap, the defect's charge goes from +3 to +1, then 0, then −1. (+3/+1) lies 0.78 eV above the valence-band top and 2.78 eV below the conduction-band bottom. It takes more than one electron at once, but there the charge +2 lies 0.08 eV higher, so near that a negative U isn't shown. (+1/0) lies 1.14 eV above the valence-band top and 2.42 eV below the conduction-band bottom. (0/−1) lies 1.85 eV above the valence-band top and 1.71 eV below the conduction-band bottom.", "Counting from the valence-band top, the study from r²SCAN's energies, in the same gap, has (+3/+2) at 0.70 eV; (+2/+1) at 0.73 eV; (+1/0) at 1.03 eV; (0/−1) at 1.88 eV.", "At a charge of −1, it has 1 Mg at 2.43 Å and 6 Na at 2.77 to 2.90 Å, where S had 1 Mg at 2.43 Å and 6 Na at 2.79 to 2.95 Å. At a charge of 0, with one unpaired electron and 77% of the atoms' spin on one P, it has 1 Mg at 2.49 Å and 6 Na at 2.85 to 3.06 Å, where S had 1 Mg at 2.43 Å and 6 Na at 2.79 to 2.95 Å. At a charge of +1, it has 1 S at 2.34 Å, 1 Mg at 2.45 Å and 3 Na at 2.79 to 2.97 Å, where S had 1 Mg at 2.43 Å and 6 Na at 2.79 to 2.95 Å (of which 3 Na are now 3.28 to 3.72 Å away), and lies 0.8 Å off the site, and one S atom has moved 1.0 Å towards the defect's site. At a charge of +3, it has 2 S at 2.18 to 2.20 Å and 1 Na at 2.78 Å, where S had 1 Mg at 2.43 Å and 6 Na at 2.79 to 2.95 Å (of which 5 Na are now 3.19 to 5.20 Å away and 1 Mg is now 2.66 Å away), and lies 2.2 Å off the site, and one Na atom has moved 2.0 Å off its site.", "At a charge of +3 it has moved so far that it is really an interstitial beside a vacancy. Only the nearest neighbours are listed, so longer bonds may be left out.", "HSE06 often makes so wide a gap too narrow, by a few tenths of an eV or, in the widest, by over 2 eV, so levels may lie further from one edge or both than is given, and one just inside the true gap may be missed."], "on_the_method": {"known_error": "Only two deep acceptors' levels were checked, which were 0.06 and 0.13 eV deeper than measured."}}, "run_times": {"this_property": ["Our DFT code, r²SCAN single point (22 atoms, 36 k-points): 21 s on 4 vCPUs (Intel Xeon).", "Our DFT code, HSE06 single point (22 atoms, 12 k-points): 41 s on 16 vCPUs (Intel Xeon).", "Our DFT code, r²SCAN single point with band energies (22 atoms, 80 k-points, bands at 4 k-points): 26 s on 4 vCPUs (Intel Xeon).", "Our DFT code, r²SCAN DFPT Γ-point phonons, permittivity and Born charges with their ground state (22 atoms, 36 k-points, further k-points of its own for the field's response): 86 s on 16 vCPUs (Intel Xeon).", "pydefect, finite-size charge corrections, 31 runs: 2 to 5 s each on 4 vCPUs, summing to 71 s.", "Its runs, timed or not, include those on the perfect crystal, and the semilocal search for the defect's structures."]}}